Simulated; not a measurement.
{"fragment": "CH2NCH2", "formula": "C2H4N", "face": "TiN(100)", "about": "Part of a network of reactions for the thermal atomic layer deposition of TiN on itself. The slab was cut from the crystal at rev-vdW-DF2's lattice (a = 4.230 Å), and is 6.4 Å thick, with its lowest 50% of atoms held and N and Ti outermost. In rev-vdW-DF2 it had the lowest surface energy of 6 endings with the film's own formula, of 6 low-index faces that aren't polar, each in its smallest cell. In rev-vdW-DF2's tests of this slab with Cl, CO and an adatom, a finer k-mesh than the energies' moved an energy of adsorption by up to 0.03 eV (1.4%), a wider cell (where the site was the same) by 0.010 eV (0.5%), and more held layers by 0.12 eV (6.2%), where the percentages are of those energies' mean size. Its low work function can bring the program's warning of density in the vacuum, but 7.5 Å more vacuum moved the energies of NH₃, NH₂ and Br by under 0.001 eV (0.1% of their binding). Vibrations are taken on a rigid slab, so by the reduced mass the stretch of a bond to one of its N, other than H's, can be a quarter or more too low.", "method": "Plane-wave PAW DFT. rev-vdW-DF2 made the structures and vibrations, from starts that learned potentials proposed, and r²SCAN+rVV10, optB88-vdW and RPBE are single points on those structures. optB88-vdW is close kin to rev-vdW-DF2, so their agreement shows little, and RPBE has no dispersion, so it binds large fragments too weakly. A star marks what is adsorbed. Each fragment is alone in its cell on a clean face, where a film that grows is crowded and rough. Energies are electronic, with no zero-point energy unless they say so. The slab is Ti48N48, with its lowest 48 atoms held, in a cell of 1.07 nm² by 22.5 Å, with a dipole correction. Its k-mesh is 2×2 shifted for structures and 3×3 for energies, which are extrapolated from a Gaussian smearing of 0.2 eV. Each energy had a search for lower electronic states. rev-vdW-DF2's also tested for a magnet, and the other methods have spin only where it found one. Free molecules and solids were relaxed in rev-vdW-DF2 too, in cells and meshes of their own, and each method has one cutoff for them and the slab. Atoms count as bonded within 1.22 times the sum of their covalent radii plus 0.1 Å, and hollows of different stacking aren't told apart. Wavenumbers are with the slab held still, so by the reduced mass the stretch of a bond to one of its atoms is too low, by up to about half where that atom is much the lighter.", "search": "The learned potential PET-MAD relaxed 112 starts, which were made by docking it at random sites. It then tried 64 changes to the lowest. Another learned potential relaxed 144 more starts. DFT relaxed 3 of the proposed structures.", "known_errors": ["Against 9 binding energies of H, O and small molecules on Ru, Rh and Ir, derived from measurements, the mean absolute error was 0.33 eV (29% of the mean size) in rev-vdW-DF2, 0.49 (43%) in r²SCAN+rVV10, 0.33 (29%) in optB88-vdW and 0.29 (25%) in RPBE. In rev-vdW-DF2, all of them were too strong. RPBE's error is mostly that of NH₃ and two alkanes, which it binds too weakly or not at all. In rev-vdW-DF2, 7 differences between them of over 0.2 eV (0.61 on average) were 25% off, and 100% had the right sign. So rev-vdW-DF2 missed our pass mark (0.2 eV and 25%, with differences under 50% off and 85% right in sign). Trends between faces are barely tested. No measured case had a halogen, a precursor or a large ligand, or was on Mo or a compound.", "A random 75 early fragments were searched again, about three times as hard and from another seed. In rev-vdW-DF2 that found a state over 0.1 eV lower (3% of a mean formation energy) in 6 of them, by at most 0.8 eV. The larger ones among them had had about 50 to 65 starts on PET-MAD, where later ones have 112."], "first_starts_that_became_something_else_on_PET-MAD": {"cyclo[CH2CH2N]*": 2}, "formation_energy_eV": {"reaction": "2 CH4(g) + NH3(g) → CH2NCH2* + 3.5 H2(g)", "rev-vdW-DF2": 2.65, "r²SCAN+rVV10": 2.86, "optB88-vdW": 2.47, "RPBE": 3.63, "range": "1.16 eV, 40% of their mean size (0.39 eV without RPBE)", "signs": "agree"}, "in_rev-vdW-DF2": {"bonded": "C to 1 Ti; N to 1 Ti", "bonds_to_the_slab_Å": {"C1–Ti(s)": [2.33], "N4–Ti(s)": [2.29]}, "own_bonds_Å": {"C1–H2": 1.1, "C1–H3": 1.1, "C1–N4": 1.42, "N4–C5": 1.29, "C5–H6": 1.09, "C5–H7": 1.1}, "bader_charge_e": -0.58, "bader_charges_e": {"C1": 0.06, "H2": -0.01, "H3": -0.03, "N4": -1.21, "C5": 0.56, "H6": 0.03, "H7": 0.02}, "work_function_eV": {"clean": 3.17, "with_it": 3.31}, "d_band_centre_of_the_bonded_atoms_when_clean_eV": 0.79, "largest_move_of_a_slab_atom_Å": 0.17, "wavenumbers_cm-1": "91 125 176 211 293 363 494 592 686 866 897 1019 1108 1214 1390 1421 1555 2900 2963 2993 3083", "poses_and_their_eV_above_it_on_the_structures_mesh": [["C to 1 Ti; N to 1 Ti", 0.0], ["C to 1 N; N to 1 Ti", 1.12]], "structure_Å": "C1 0.00 0.00 2.21; H2 0.50 0.98 2.31; H3 -0.73 -0.17 3.02; N4 0.96 -1.04 2.10; C5 0.91 -2.09 2.86; H6 1.59 -2.92 2.68; H7 0.19 -2.16 3.69; Ti(s) -0.72 0.36 0.02; Ti(s) 1.76 -1.26 -0.03"}, "run_times": ["a search for a fragment's poses with the learned potential PET-MAD (103 atoms): 531 s on 16 vCPUs (AMD EPYC).", "relaxations with a learned potential, and not DFT (103 atoms): 21 s on one shared H100.", "rev-vdW-DF2 relaxation of a slab, 4 runs (96 to 103 atoms): 72 to 159 s each on 16 vCPUs (AMD EPYC, Intel Xeon).", "rev-vdW-DF2 single point on a slab, with a search for lower electronic states, 3 runs (96 to 103 atoms): 50 to 405 s each on 16 vCPUs (AMD EPYC, Intel Xeon).", "r²SCAN+rVV10 single point on a slab, with a search for lower electronic states, 2 runs (96 to 103 atoms): 131 to 158 s each on 16 vCPUs (AMD EPYC).", "optB88-vdW single point on a slab, with a search for lower electronic states, 2 runs (96 to 103 atoms): 66 to 105 s each on 16 vCPUs (AMD EPYC, Intel Xeon).", "RPBE single point on a slab, with a search for lower electronic states, 2 runs (96 to 103 atoms): 47 to 145 s each on 16 vCPUs (Intel Xeon).", "rev-vdW-DF2 force constants of an adsorbate by finite differences in the DFT code, 2 runs (103 atoms): 290 to 300 s each on 16 vCPUs (AMD EPYC)."]}